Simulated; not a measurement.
{"formula": "KTlMn2Cl6", "space_group": "C2/c", "property": "lattice thermal conductivity", "of": {"temperature_K": 300}, "method": {"name": "harmonic phonons by finite displacements in r²SCAN+U+rVV10", "program": "Our DFT code for the forces and phonopy 4.13 for the interpolation, with our own scripts for the force constants and sums", "known_error": "In our tests of r²SCAN, 11 of 136 crystals with a measured structure had an imaginary mode, and in 7 crystals whose lowest mode was at 20i to 73i cm⁻¹, VASP's lay within 9 cm⁻¹ of it."}, "notes": ["The vibrations are calculated without spin–orbit coupling, which can shift them with such heavy atoms.", "The remaining notes are on the crystal's structure and ground state.", "In our tests on five chlorides and bromides, the gap in r²SCAN with a U was up to 1.5 eV too narrow.", "With spin–orbit coupling a gap in r²SCAN+U+rVV10 is usually too narrow, so it needn't be nearer the real one than the gap without.", "r²SCAN+U+rVV10 can choose the wrong magnetic order, or give one to a crystal that really has none."], "caution": "Some of these results are doubtful; see the notes after them.", "structure": {"cell": {"a": 14.306, "b": 11.236, "c": 7.475, "beta": 104.71}, "sites": [["K", "4e", 0, 0.1043, 0.25], ["Tl", "4e", 0, 0.6788, 0.25], ["Mn", "8f", 0.2211, 0.4062, 0.2292], ["Cl", "8f", 0.1119, 0.1063, 0.6477], ["Cl", "8f", 0.153, 0.2253, 0.1102], ["Cl", "8f", 0.1507, 0.4503, 0.4894]], "relaxed_in": "r²SCAN+U+rVV10 (U = 1.7 eV on Mn)", "starting_structure": "a calculated one from the Alexandria database"}, "values": {"conductivity_W_per_m_K": null}, "ground_state": {"method": "r²SCAN+U+rVV10", "program": "our DFT code", "energy_above_hull_meV_per_atom": 90, "magnetic_order": "antiferromagnetic"}, "notes_on_the_results": {"notes": ["No conductivity was calculated, since the Boltzmann equation needs every phonon to be real.", "There are imaginary modes at 1 of the 6 wavevectors that were calculated. The lowest calculated mode is 13i cm⁻¹ at Γ. It has 53% of its kinetic energy on Cl and 40% on Mn. Cl moves furthest. So the crystal would probably distort at 0 K, unless zero-point motion prevents it. Heat can make such a structure stable, which harmonic phonons can't show.", "The remaining notes are on the crystal's structure and ground state.", "The crystal's relaxation moved far from the starting structure."]}, "run_times": {"this_property": ["Our DFT code, r²SCAN+U+rVV10 single point, 139 runs (spin-polarised): from 12 s (20 atoms, 24 k-points) to 99 s (40 atoms, 12 k-points) on 16 vCPUs, summing to 1.9 h.", "Our DFT code, PBEsol+U single point (20 atoms, 18 k-points, spin-polarised): 36 s on 4 vCPUs (Intel Xeon).", "Our DFT code, PBEsol+U relaxation, 3 runs (20 atoms, spin-polarised): from 17 s (18 k-points, 2 steps) to 60 s (75 k-points, 2 steps) on 16 vCPUs (Intel Xeon), summing to 2.0 min.", "Our DFT code, PBEsol+U single point with band energies, 3 runs (20 atoms, 75 k-points, spin-polarised): from 49 s (bands at 31 k-points) to 73 s (bands at 30 k-points) on 16 vCPUs (Intel Xeon), summing to 2.9 min.", "Our DFT code, PBEsol+U DFPT permittivity and Born charges with their ground state (20 atoms, 18 k-points, further k-points of its own for the field's response, spin-polarised): 72 s on 16 vCPUs (Intel Xeon).", "phonopy, phonon spectrum and thermal properties from given force constants (20 atoms): 11 s on 4 vCPUs (Intel Xeon).", "phonopy, phonon density of states from given force constants (20 atoms): 4 s on 4 vCPUs (Intel Xeon).", "Together these used 33 vCPU-hours."]}}